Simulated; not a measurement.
{"formula": "K4As3", "space_group": "Cmcm", "property": "relaxed structure and formation energy", "method": {"name": "r²SCAN+rVV10", "program": "dft"}, "notes": ["A learned potential took the relaxation's first steps, and DFT finished it. No distortion of lower symmetry was looked for, except any that an order of spins or orbitals brings, so the crystal may be unstable against one.", "The hull is built from a list of measured and predicted phases of these elements, in the same method. Most of those were relaxed by a learned potential and then loosely by DFT, which in a few left the potential's cell as it was.", "A label such as K1 counts that element's sites, in the structure's order.", "The formation energy is relative to bcc K and grey As.", "Our list of phases has no other structure of this formula, so none was compared.", "Its gap is called direct or indirect in the zone of the magnetic cell, which is twice as large as the crystal's primitive cell and folds its bands.", "r²SCAN+rVV10 can choose the wrong magnetic order, or give one to a crystal that really has none."], "caution": "Some of these results are doubtful; see the notes after them.", "structure": {"cell": {"a": 5.062, "b": 11.524, "c": 15.437}, "sites": [["K", "4a", 0, 0, 0], ["K", "4c", 0, 0.0227, 0.25], ["K", "8f", 0, 0.3061, 0.1087], ["As", "4c", 0, 0.7225, 0.25], ["As", "8f", 0, 0.3891, 0.6178]], "relaxed_in": "r²SCAN+rVV10", "before_relaxation": {"source": "a calculated one, made by putting other elements into a structure from the Materials Project or the Crystallography Open Database and relaxing it with the learned potential PET-OMat", "space_group": "Cmcm", "cell": {"a": 5.191, "b": 11.792, "c": 15.65}, "sites": [["K", "4a", 0, 0, 0], ["K", "4c", 0, 0.019, 0.25], ["K", "8f", 0, 0.3002, 0.109], ["As", "4c", 0, 0.7169, 0.25], ["As", "8f", 0, 0.3951, 0.6174]]}}, "values": {"formation_energy_eV_per_atom": -0.571, "energy_above_hull_meV_per_atom": 6, "cohesive_energy_eV_per_atom": 2.41, "band_gap_eV": 0.16, "gap_is_direct": false, "least_direct_gap_eV": 0.21, "density_g_per_cm3": 2.81, "volume_Å3_per_atom": 32.16, "magnetic_order": "antiferromagnetic", "kind_of_order_is_decided_in_this_method": true, "net_moment_μB_per_formula_unit": 0.0, "dimensions_of_bonding": 3, "is_polar": false, "nearest_neighbours_Å": {"As–As": 2.41, "K–As": 3.37}, "neighbours": {"K1": "4 As at 3.37 Å [KAs₄ square, angles 83 to 97°]", "K2": "7 As (4 at 3.41, 2 at 3.42 and 1 at 3.46 Å)", "K3": "6 As at 3.39 to 3.63 Å", "As1": "2 As at 2.41 Å (116° apart) and 7 K (2 at 3.42, 1 at 3.46 and 4 at 3.48 Å)", "As2": "1 As at 2.41 Å and 8 K at 3.37 to 3.63 Å"}, "shortest_distances_of_other_pairs_Å": {"K–K": 3.77}, "lowest_mixture_of_other_formulas": [{"formula": "K5As4", "space_group": "C2/m", "share_of_atoms": 0.918, "formation_energy_eV_per_atom": -0.586, "structure_is_from": "the Materials Project"}, {"formula": "K3As", "space_group": "P6_3/mmc", "share_of_atoms": 0.082, "formation_energy_eV_per_atom": -0.468, "structure_is_from": "the Materials Project"}], "energy_above_that_mixture_meV_per_atom": 6}, "notes_on_the_results": {"notes": ["The relaxed crystal is itself among the listed phases, one built by analogy with a form of K₄P₃.", "In r²SCAN+rVV10, a gap as narrow as this crystal's is often half the real one, or less."], "on_the_method": {"known_error": "On compounds with a large volume per atom in our tests, it missed measured formation enthalpies by 0.06 eV per atom and volumes by 1.7% on average. Its competing phases and elements may have used any of our builds. Put on one zero, their energies agreed within 0.13 meV per atom in nine of ten, but about one magnetic run in fifty ended in another state."}}, "run_times": {"relaxation_and_ground_state": ["The learned potential PET-MAD, first guess at the structure, which DFT may not use (14 atoms): 19 s on 4 vCPUs (Intel Xeon).", "r²SCAN+rVV10 single point, 3 runs (14 atoms): from 24 s (80 k-points, light settings) to 44 s (96 k-points, light settings) on 4 vCPUs (Intel Xeon), summing to 97 s.", "r²SCAN+rVV10 single point, 10 runs: from 7 s (14 atoms, 80 k-points, spin-polarised, light settings) to 49 s (28 atoms, 120 k-points, spin-polarised) on 16 vCPUs, summing to 3.2 min.", "r²SCAN+rVV10 relaxation (14 atoms, 96 k-points, 6 steps): 24 s on 16 vCPUs (Intel Xeon).", "r²SCAN+rVV10 single point with band energies, 3 runs (28 atoms, 120 k-points, spin-polarised): from 2.8 min (bands at 78 k-points) to 3.7 min (bands at 10 k-points) on 16 vCPUs, summing to 10 min.", "Together these used 3.8 vCPU-hours."]}}